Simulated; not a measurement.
{"step": "CHCHCCHO* + O* → CHCHCCO* + OH*", "face": "Ir(100)", "about": "Part of a network of reactions for the thermal atomic layer deposition of Ir on itself. The slab was cut from the crystal at rev-vdW-DF2's lattice (a = 3.859 Å), and is 7.7 Å thick, with its lowest 60% of atoms held. In rev-vdW-DF2 its surface energy is 22% above that of the lowest face that was tried, (111). In rev-vdW-DF2's tests of this slab with Cl, CO and an adatom, a finer k-mesh than the energies' moved an energy of adsorption by up to 0.009 eV (0.5%), a wider cell (where the site was the same) by 0.02 eV (0.9%), and more held layers by 0.06 eV (3.3%), where the percentages are of those energies' mean size. This face is as it was cut. A real clean Ir(100) takes on a denser, nearly hexagonal top layer, which many adsorbates undo, and which wasn't calculated.", "method": "Plane-wave PAW DFT in our DFT code. rev-vdW-DF2 made the structures and vibrations, from starts that learned potentials proposed, and r²SCAN+rVV10, optB88-vdW and RPBE are single points on those structures. optB88-vdW is close kin to rev-vdW-DF2, so their agreement shows little, and RPBE has no dispersion, so it binds large fragments too weakly. A star marks what is adsorbed. Each fragment is alone in its cell on a clean face, where a film that grows is crowded and rough. Energies are electronic, with no zero-point energy unless they say so. The slab is Ir80, with its lowest 48 atoms held, in a cell of 1.19 nm² by 25 Å, with a dipole correction. Its k-mesh is 2×2 shifted for structures and 3×3 shifted for energies, which are extrapolated from a Gaussian smearing of 0.2 eV. Each energy had a search for lower electronic states. rev-vdW-DF2's also tested for a magnet, and the other methods have spin only where it found one. Wavenumbers are with the slab held still, so by the reduced mass the stretch of a bond to one of its atoms is too low, by up to about half where that atom is much the lighter. Reactants and products are each at their lowest found, and apart, from runs that aren't among those timed here. Atoms count as bonded within 1.22 times the sum of their covalent radii plus 0.1 Å, and hollows of different stacking aren't told apart.", "search": "The learned potential PET-MAD began 18 scans and 40 guesses with the bonds half made, and refined the lowest, which it also tried at 24 other places. Another learned potential climbed from 32 copies of the lowest tops. DFT tried 2 of the lowest paths, and a lower one may exist. Moves between sites and conformers are taken to be faster than the step. One calculator jumped between all these structures, which is the likely cause of any warning on its trajectory's energy.", "known_errors": ["Against 15 barriers of small molecules on Ru, Rh, Ir and NiAl, derived from measurements (three are those of functionals that match molecular beams, one of them RPBE), the mean absolute error was 0.41 eV (46% of the mean size) in rev-vdW-DF2, 0.50 (55%) in r²SCAN+rVV10, 0.35 (39%) in optB88-vdW and 0.16 (18%) in RPBE. On average rev-vdW-DF2 put the 7 from the gas 0.56 eV (77%) too low, the 5 splittings on the surface 0.29 eV (31%) too low and the 3 recombinations 0.28 eV (22%) too high. In rev-vdW-DF2, 29 differences between them of over 0.2 eV (0.87 on average) were 58% off, and 86% had the right sign. So rev-vdW-DF2 missed our pass mark (0.2 eV and 25%, with differences under 50% off and 85% right in sign). RPBE met it. Trends between faces are barely tested. No measured case had a halogen, a precursor or a large ligand, or was on Mo or a silicide.", "A random 162 steps were searched again on PET-MAD alone, about three times as hard and from another seed. In rev-vdW-DF2 its top was over 0.1 eV lower (about 14% of a typical barrier) in 24, and that much higher in 11. Only 10 of the lower ones were converged saddles that lead to the products, and those were at most 0.5 eV lower.", "As a test of the program alone, VASP made r²SCAN+rVV10 single points on the same structures for 1099 steps of smaller fragments without spin. Its barriers differed from our DFT code's by a mean 0.004 eV (0.6% of their mean size), and by at most 0.03."], "outcome": "The top is a saddle that was converged on DFT's forces, with a negative curvature along its mode. DFT relaxations from its two sides gave the structures before and after it. Those could stop at 0.05 eV/Å, so either may be a shelf and no true minimum.", "top_above_the_reactants_eV": {"rev-vdW-DF2": 1.47, "r²SCAN+rVV10": 1.73, "optB88-vdW": 1.46, "RPBE": 1.17, "range": "0.56 eV, 38% of their mean size (0.27 eV without RPBE)"}, "reaction_energy_eV": {"rev-vdW-DF2": 0.04, "r²SCAN+rVV10": 0.15, "optB88-vdW": 0.06, "RPBE": -0.22, "range": "0.37 eV, 315% of their mean size (0.11 eV without RPBE)", "signs": "differ, but only by RPBE's"}, "rates": {"about": "By transition-state theory, at kT/h over the highest in free energy of the top and the two sides, with no tunnelling, diffusion or count of equivalent paths. Where two fragments meet, a constant is per site, and is to be multiplied by both coverages. The adsorbate's atoms vibrate harmonically on a rigid slab, with imaginary modes and those under 50 cm⁻¹ raised to that, which understates the entropy of what is loosely bound.", "°C": [200, 300, 400], "forward": {"rev-vdW-DF2_zero_point_change_to_the_top_eV": -0.18, "rev-vdW-DF2_prefactor_over_the_top_at_300_°C_per_s": "6.6e+13", "log10_rate_constant_per_s": {"rev-vdW-DF2": [-0.1, 2.4, 4.2], "r²SCAN+rVV10": [-2.9, 0.1, 2.3], "optB88-vdW": [0.1, 2.5, 4.3], "RPBE": [3.1, 5.1, 6.5], "range": [6.0, 5.0, 4.2], "range_without_RPBE": [3.0, 2.4, 2.0]}}, "backward": {"rev-vdW-DF2_zero_point_change_to_the_top_eV": -0.15, "rev-vdW-DF2_prefactor_over_the_top_at_300_°C_per_s": "1.1e+13", "log10_rate_constant_per_s": {"rev-vdW-DF2": [-0.7, 1.8, 3.5], "r²SCAN+rVV10": [-2.3, 0.4, 2.3], "optB88-vdW": [-0.3, 2.0, 3.7], "RPBE": [-0.2, 2.1, 3.8], "range": [2.1, 1.7, 1.5], "range_without_RPBE": [2.0, 1.6, 1.4]}}}, "in_rev-vdW-DF2": {"apart": {"CHCHCCHO*": "C to 2 Ir (×2); C to 1 Ir (×2); O to 2 Ir", "O*": "O to 2 Ir", "CHCHCCO*": "C to 2 Ir (×2); C to 1 Ir (×2)", "OH*": "O to 2 Ir"}, "along_the_path": {"before": {"eV_against_the_top_on_the_structures_mesh": -0.5, "parting_C6–H7_Å": 1.11, "forming_H7–O9_Å": 1.93, "bonded": "C to 2 Ir (×2); C to 1 Ir; O to 2 Ir"}, "top": {"eV_against_the_top_on_the_structures_mesh": 0.0, "parting_C6–H7_Å": 1.37, "forming_H7–O9_Å": 1.17, "bonded": "C to 2 Ir (×2); C to 1 Ir; O to 2 Ir"}, "after": {"eV_against_the_top_on_the_structures_mesh": -1.05, "parting_C6–H7_Å": 2.21, "forming_H7–O9_Å": 0.98, "bonded": "C to 2 Ir (×2); C to 1 Ir (×2); O to 2 Ir"}}, "at_the_top": {"bonds_to_the_slab_Å": {"C1–Ir(s)": [2.03, 2.15], "C3–Ir(s)": [2.35], "C5–Ir(s)": [2.07, 2.11], "O9–Ir(s)": [2.03, 2.04]}, "own_bonds_Å": {"C1–H2": 1.1, "C1–C3": 1.42, "C3–H4": 1.1, "C3–C5": 1.48, "C5–C6": 1.46, "C6–H7": 1.37, "C6–O8": 1.19, "H7–O9": 1.17}, "bader_charge_e": -0.95, "bader_charges_e": {"C1": -0.23, "H2": 0.08, "C3": -0.06, "H4": 0.07, "C5": -0.23, "C6": 0.86, "H7": 0.39, "O8": -0.99, "O9": -0.82}, "work_function_eV": {"clean": 5.81, "with_it": 5.61}, "d_band_centre_of_the_bonded_atoms_when_clean_eV": -2.02, "largest_move_of_a_slab_atom_Å": 0.13, "wavenumbers_cm-1": "1057i 42 115 190 263 293 320 344 356 405 428 526 562 605 771 784 875 902 1027 1032 1116 1194 1207 1313 1752 3017 3031", "structure_Å": "C1 0.00 0.00 1.62; H2 -0.03 -0.86 2.30; C3 -0.70 1.18 1.99; H4 -1.39 1.16 2.84; C5 -0.20 2.52 1.59; C6 0.01 3.44 2.70; H7 -0.09 4.71 2.18; O8 0.22 3.32 3.87; O9 -0.13 5.65 1.49; Ir(s) -1.54 0.05 0.11; Ir(s) 1.29 0.04 0.06; Ir(s) -1.54 2.82 0.05; Ir(s) 1.25 2.78 0.08; Ir(s) -1.57 5.57 0.07; Ir(s) 1.32 5.56 0.07"}}, "run_times": ["a search for a fragment's poses with the learned potential PET-MAD (88 atoms): 917 s on 16 vCPUs (AMD EPYC).", "a search for a step's saddles with the learned potential PET-MAD (89 atoms): 1,704 s on 16 vCPUs (AMD EPYC).", "rev-vdW-DF2 search for a saddle and its ends in our DFT code, with the learned potential PET-MAD choosing the steps (89 atoms): 670 s on 16 vCPUs (AMD EPYC).", "rev-vdW-DF2 relaxation of a slab in our DFT code (80 atoms): 58 s on 16 vCPUs (Intel Xeon).", "rev-vdW-DF2 single point on a slab in our DFT code, with a search for lower electronic states, 3 runs (80 to 89 atoms): 29 to 1,347 s each on 16 vCPUs (AMD EPYC, Intel Xeon).", "r²SCAN+rVV10 single point on a slab in our DFT code, with a search for lower electronic states, 2 runs (80 to 89 atoms): 193 to 429 s each on 16 vCPUs (AMD EPYC, Intel Xeon).", "optB88-vdW single point on a slab in our DFT code, with a search for lower electronic states, 2 runs (80 to 89 atoms): 49 to 71 s each on 16 vCPUs (AMD EPYC).", "RPBE single point on a slab in our DFT code, with a search for lower electronic states, 2 runs (80 to 89 atoms): 56 to 111 s each on 16 vCPUs (AMD EPYC).", "searches for saddles and their ends with a learned potential, and not DFT (89 atoms): 9 s on one shared H100.", "rev-vdW-DF2 force constants of an adsorbate by finite differences in our DFT code, 2 runs (89 atoms): 491 to 990 s each on 16 vCPUs (AMD EPYC, Intel Xeon)."]}